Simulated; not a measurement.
{"layers_of": "C", "formula": "C", "series": "Only the coverage changes.", "face": "C54-TiSi₂(131)", "about": "Part of a network of reactions for the thermal atomic layer deposition of TiSi2 on itself. The slab was cut from the crystal at rev-vdW-DF2's lattice (a = 4.805, b = 8.267, c = 8.541 Å), and is 7.5 Å thick, with its lowest 50% of atoms held and Si and Ti outermost. In rev-vdW-DF2 its surface energy is 10% above that of the lowest face that was tried, (111), at chemical potentials midway between those of the film's equilibria with its two neighbouring solids. In rev-vdW-DF2's tests of this slab with Cl, CO and an adatom, a finer k-mesh than the energies' moved an energy of adsorption by up to 0.01 eV (0.8%), a wider cell (where the site was the same) by 0.008 eV (0.5%), and more held layers by 0.01 eV (0.7%), where the percentages are of those energies' mean size. By rev-vdW-DF2's static energies this ending would take up more Si even at the film's Si-poor limit, so a lone fragment here binds to a face that would probably be partly covered. The film is taken to be this form of the crystal, though it may grow in another, or be amorphous.", "method": "Plane-wave PAW DFT in our DFT code. rev-vdW-DF2 made the structures and vibrations, from starts that learned potentials proposed, and r²SCAN+rVV10, optB88-vdW and RPBE are single points on those structures. optB88-vdW is close kin to rev-vdW-DF2, so their agreement shows little. RPBE has no dispersion, so it binds large fragments too weakly, to the slab and to each other. A star marks what is adsorbed. Energies are electronic, with no zero-point energy unless they say so. PET-MAD ran with D3 dispersion. The slab is Ti24Si48, with its lowest 36 atoms held, in a cell of 1.11 nm² by 22.5 Å, with a dipole correction. Its k-mesh is 2×2 shifted for structures and 3×3 shifted for energies, which are extrapolated from a Gaussian smearing of 0.2 eV. Each energy had a search for lower electronic states. rev-vdW-DF2's also tested for a magnet, and the other methods have spin only where it found one. Each layer is the lowest that was found with every copy whole and touching the slab, and with no atom of the slab over about 1.8 Å from its site. It has to repeat with the cell, so an order that doesn't fit is missed. Copies may not come within bonding distance, of about 1.25 single bonds, except by metal, Si or B atoms, or as bare P. Nothing here tests a layer against breaking up, or against a compound of the film.", "known_errors": ["Against 9 binding energies of H, O and small molecules on Ru, Rh and Ir, derived from measurements, the mean absolute error was 0.33 eV (29% of the mean size) in rev-vdW-DF2, 0.49 (43%) in r²SCAN+rVV10, 0.33 (29%) in optB88-vdW and 0.29 (25%) in RPBE. In rev-vdW-DF2, all of them were too strong. RPBE's error is mostly that of NH₃ and two alkanes, which it binds too weakly or not at all. In rev-vdW-DF2, 7 differences between them of over 0.2 eV (0.61 on average) were 25% off, and 100% had the right sign. So rev-vdW-DF2 missed our pass mark (0.2 eV and 25%, with differences under 50% off and 85% right in sign). Trends between faces are barely tested. No measured case had a halogen, a precursor or a large ligand, or was on Mo or a compound.", "Against the 7 densest layers seen in vacuum on Ru and Rh, the mean absolute error was 0.10 of a layer (17% of the mean size) in rev-vdW-DF2, 0.14 (23%) in r²SCAN+rVV10, 0.10 (17%) in optB88-vdW and 0.08 (14%) in RPBE. Ours end where one more molecule binds by under 30 kT, partly at assumed temperatures, and Cl's and Br's were 56% and 31% too dense in rev-vdW-DF2, though slow sticking may limit the measured ones. Against 2 measured falls of binding with coverage on Ru, the mean absolute error was 0.18 eV (41% of the mean size) in rev-vdW-DF2, 0.15 (34%) in r²SCAN+rVV10, 0.18 (40%) in optB88-vdW and 0.07 (16%) in RPBE. So rev-vdW-DF2 met our pass mark (20% in the layers, and 0.2 eV and 50% in the falls). No measured case was of a large ligand, or on Mo or a compound.", "For 42 random fragments and faces, a search twice as long from another seed differed by 0.010 eV a copy on average over 216 counts (4% of their mean change with coverage), and 0.24 at worst, where no atom of the slab had moved by over 0.8 Å. Where one had, it was 0.037 eV a copy on average over 69 counts (11% of their mean change with coverage), and 0.23 at worst.", "In 54 random cases with no spin in the narrower cells, VASP's r²SCAN+rVV10 gave the changes in a copy's mean energy with coverage within 0.011 eV of this program's on average (2.4% of their mean size), and 0.05 eV at worst."], "search": "At each count the learned potential PET-MAD began 64 to 112 relaxations, of ordered and random arrangements and of changes to the lowest. Another learned potential also ranked the lowest, with short anneals. DFT relaxed up to 7 of each count, and a lower one may exist.", "reaction": "CH4(g) → C* + 2 H2(g)", "how_to_read": "A further copy's energy is the mean for those added since the row before. Structures have z from the clean slab's highest atom. Only the last listed copy vibrates, with everything else still, and it needn't be a typical one.", "clean_face_in_rev-vdW-DF2": {"sides_Å": [[11.3, 0.0], [-0.33, 9.78]], "repeats_of_its_smallest_cell": 3, "work_function_eV": 4.38, "highest_atoms_Å": "Si 7.23 2.15 -2.34; Si 3.25 8.67 -2.34; Si 10.89 5.41 -2.34; Ti 9.73 1.04 -2.31; Ti 5.75 7.56 -2.31; Ti 2.09 4.30 -2.31; Si 4.61 3.26 -2.24; Si 0.95 0.00 -2.24; Si 8.27 6.52 -2.24; Si 8.34 4.55 -0.61; Si 4.68 1.29 -0.61; Si 0.70 7.81 -0.61; Ti 10.79 3.55 -0.62; Ti 7.13 0.28 -0.62; Ti 3.15 6.81 -0.62; Si 1.98 2.47 -0.55; Si 9.29 8.99 -0.55; Si 5.63 5.73 -0.55; Si 11.26 1.05 -0.03; Si 7.28 7.57 -0.03; Si 3.62 4.31 -0.03; Ti 6.21 3.27 -0.07; Ti 2.55 0.00 -0.07; Ti 9.87 6.53 -0.07; Si 8.75 2.11 0.00; Si 4.76 8.63 0.00; Si 1.10 5.37 0.00"}, "layers": [{"copies": 1, "per_nm²": 0.9, "each_further_copy_eV": {"rev-vdW-DF2": 1.76, "r²SCAN+rVV10": 1.87, "optB88-vdW": 1.64, "RPBE": 2.15, "range": "0.51 eV, 27% of their mean size (0.23 eV without RPBE)", "signs": "agree"}, "in_rev-vdW-DF2": {"copies_by_their_bonds": {"C to 2 Si and 2 Ti": 1}, "bonds_to_the_slab_Å": {"C–Si": "1.80 to 1.81", "C–Ti": "2.15 to 2.29"}, "mean_bader_charge_e": -2.23, "work_function_eV": 4.4, "largest_move_of_a_slab_atom_Å": 0.88, "the_last_copy's_wavenumbers_cm-1": "265 344 881", "structure_Å": "C 8.23 8.15 0.21"}}, {"copies": 4, "per_nm²": 3.6, "mean_of_all_copies_eV": {"rev-vdW-DF2": 1.9, "r²SCAN+rVV10": 2.04, "optB88-vdW": 1.83, "RPBE": 2.25}, "in_rev-vdW-DF2": {"copies_by_their_bonds": {"C to 2 Si and 2 Ti": 2, "C to 3 Si and 1 Ti": 1, "C to 2 Si and 1 Ti": 1}, "bonds_to_the_slab_Å": {"C–Si": "1.78 to 2.00", "C–Ti": "2.00 to 2.41"}, "to_the_nearest_other_copy_Å": "3.22 to 4.48", "mean_bader_charge_e": -2.22, "work_function_eV": 4.61, "largest_move_of_a_slab_atom_Å": 1.02, "the_last_copy_is_bonded": "C to 2 Si and 1 Ti", "the_last_copy's_wavenumbers_cm-1": "296 511 866", "structure_Å": "C 1.13 6.73 0.36; C 4.62 4.89 0.37; C 3.25 1.98 0.60; C 10.08 1.91 0.47"}}, {"copies": 6, "per_nm²": 5.4, "mean_of_all_copies_eV": {"rev-vdW-DF2": 1.84, "r²SCAN+rVV10": 1.97, "optB88-vdW": 1.75, "RPBE": 2.22}, "in_rev-vdW-DF2": {"copies_by_their_bonds": {"C to 2 Si and 2 Ti": 2, "C to 3 Si and 1 Ti": 1, "C to 2 Si and 1 Ti": 1, "C to 2 Si and 3 Ti": 1, "C to 1 Si and 2 Ti": 1}, "bonds_to_the_slab_Å": {"C–Si": "1.79 to 1.89", "C–Ti": "1.97 to 2.54"}, "to_the_nearest_other_copy_Å": "3.04 to 3.77", "copies_under_a_slab_atom": 1, "mean_bader_charge_e": -2.21, "work_function_eV": 4.8, "largest_move_of_a_slab_atom_Å": 1.0, "the_last_copy_is_bonded": "C to 1 Si and 2 Ti", "the_last_copy's_wavenumbers_cm-1": "414 536 689", "structure_Å": "C 8.29 8.27 0.22; C 5.78 0.96 0.41; C 2.88 1.94 0.61; C 4.84 4.43 0.59; C 1.83 4.71 -0.05; C 3.35 8.20 0.82"}}, {"copies": 8, "per_nm²": 7.2, "mean_of_all_copies_eV": {"rev-vdW-DF2": 1.89, "r²SCAN+rVV10": 2.06, "optB88-vdW": 1.84, "RPBE": 2.29}, "in_rev-vdW-DF2": {"copies_by_their_bonds": {"C to 2 Si and 2 Ti": 3, "C to 3 Si and 1 Ti": 2, "C to 3 Si and 2 Ti": 2, "C to 3 Si and 3 Ti": 1}, "bonds_to_the_slab_Å": {"C–Si": "1.77 to 2.08", "C–Ti": "2.02 to 2.47"}, "to_the_nearest_other_copy_Å": "2.91 to 3.21", "copies_under_a_slab_atom": 2, "mean_bader_charge_e": -2.29, "work_function_eV": 4.75, "largest_move_of_a_slab_atom_Å": 1.33, "the_last_copy_is_bonded": "C to 2 Si and 2 Ti", "the_last_copy's_wavenumbers_cm-1": "345 599 692", "structure_Å": "C 0.18 9.23 0.54; C 9.74 1.35 -0.18; C 9.31 4.35 0.40; C 8.43 8.33 0.46; C 2.92 1.82 0.65; C 5.34 7.16 0.04; C 3.07 4.90 -0.02; C 5.46 10.46 0.23"}}, {"copies": 10, "per_nm²": 9.0, "mean_of_all_copies_eV": {"rev-vdW-DF2": 1.96, "r²SCAN+rVV10": 2.09, "optB88-vdW": 1.87, "RPBE": 2.34}, "in_rev-vdW-DF2": {"copies_by_their_bonds": {"C to 2 Si and 2 Ti": 3, "C to 3 Si and 1 Ti": 2, "C to 2 Si and 3 Ti": 2, "C to 2 Si and 1 Ti": 2, "C to 3 Si and 2 Ti": 1}, "bonds_to_the_slab_Å": {"C–Si": "1.76 to 1.98", "C–Ti": "2.03 to 2.63"}, "to_the_nearest_other_copy_Å": "2.84 to 3.21", "copies_under_a_slab_atom": 4, "mean_bader_charge_e": -2.28, "work_function_eV": 4.86, "largest_move_of_a_slab_atom_Å": 1.59, "the_last_copy_is_bonded": "C to 2 Si and 1 Ti", "the_last_copy's_wavenumbers_cm-1": "488 549 817", "structure_Å": "C 8.49 3.56 0.48; C 9.07 0.17 0.08; C 3.11 3.46 0.04; C 8.50 6.76 0.38; C 11.84 4.74 0.77; C 5.57 8.26 -0.01; C 0.84 1.58 0.79; C 1.36 7.67 0.40; C 5.52 1.37 0.34; C 3.42 6.08 1.53"}}, {"copies": 11, "per_nm²": 10.0, "mean_of_all_copies_eV": {"rev-vdW-DF2": 1.93, "r²SCAN+rVV10": 2.07, "optB88-vdW": 1.84, "RPBE": 2.3}, "in_rev-vdW-DF2": {"copies_by_their_bonds": {"C to 3 Si and 1 Ti": 4, "C to 2 Si and 2 Ti": 3, "C to 2 Si and 1 Ti": 2, "C to 3 Si and 2 Ti": 1, "C to 3 Si and 3 Ti": 1}, "bonds_to_the_slab_Å": {"C–Si": "1.75 to 2.15", "C–Ti": "2.00 to 2.44"}, "to_the_nearest_other_copy_Å": "2.69 to 3.17", "copies_under_a_slab_atom": 3, "mean_bader_charge_e": -2.29, "work_function_eV": 4.96, "largest_move_of_a_slab_atom_Å": 1.54, "the_last_copy_is_bonded": "C to 3 Si and 1 Ti", "the_last_copy's_wavenumbers_cm-1": "419 552 789", "structure_Å": "C 5.33 7.21 0.16; C 0.13 9.45 0.76; C 5.89 0.72 0.25; C 2.98 1.91 0.64; C -0.23 6.38 1.49; C 2.19 4.93 0.28; C 5.09 4.08 1.21; C 8.49 8.48 0.40; C -0.44 3.17 1.35; C 9.78 1.40 -0.37; C 7.70 5.74 0.70"}}, {"copies": 12, "per_nm²": 10.9, "mean_of_all_copies_eV": {"rev-vdW-DF2": 1.96, "r²SCAN+rVV10": 2.09, "optB88-vdW": 1.87, "RPBE": 2.34}, "in_rev-vdW-DF2": {"copies_by_their_bonds": {"C to 3 Si and 1 Ti": 4, "C to 2 Si and 2 Ti": 4, "C to 2 Si and 1 Ti": 2, "C to 3 Si and 2 Ti": 1, "C to 3 Si and 3 Ti": 1}, "bonds_to_the_slab_Å": {"C–Si": "1.76 to 2.11", "C–Ti": "2.02 to 2.44"}, "to_the_nearest_other_copy_Å": "2.62 to 3.19", "copies_under_a_slab_atom": 5, "mean_bader_charge_e": -2.28, "work_function_eV": 4.78, "largest_move_of_a_slab_atom_Å": 1.6, "the_last_copy_is_bonded": "C to 3 Si and 1 Ti", "the_last_copy's_wavenumbers_cm-1": "485 647 825", "structure_Å": "C 5.32 7.15 0.14; C 0.22 9.43 0.79; C 5.89 0.62 0.15; C 3.10 1.84 0.65; C -0.01 6.21 1.26; C 2.60 4.85 0.00; C 5.28 3.99 1.40; C 8.56 8.44 0.36; C 0.50 2.94 0.74; C 9.79 1.13 -0.39; C 8.41 3.20 0.43; C 7.70 5.86 0.77"}}, {"copies": 13, "per_nm²": 11.8, "mean_of_all_copies_eV": {"rev-vdW-DF2": 1.99, "r²SCAN+rVV10": 2.12, "optB88-vdW": 1.91, "RPBE": 2.38}, "in_rev-vdW-DF2": {"copies_by_their_bonds": {"C to 2 Si and 2 Ti": 3, "C to 3 Si and 1 Ti": 3, "C to 3 Si and 2 Ti": 3, "C to 2 Si and 1 Ti": 2, "C to 2 Si and 3 Ti": 1, "C to 1 Si and 2 Ti": 1}, "bonds_to_the_slab_Å": {"C–Si": "1.75 to 2.20", "C–Ti": "1.92 to 2.53"}, "to_the_nearest_other_copy_Å": "2.75 to 3.16", "copies_under_a_slab_atom": 7, "mean_bader_charge_e": -2.26, "work_function_eV": 4.96, "largest_move_of_a_slab_atom_Å": 1.63, "the_last_copy_is_bonded": "C to 3 Si and 2 Ti", "the_last_copy's_wavenumbers_cm-1": "340 643 822", "structure_Å": "C 9.16 4.32 0.57; C 0.60 3.04 0.78; C 2.88 8.27 0.55; C 8.68 8.24 0.52; C 5.49 7.12 0.03; C 9.95 1.28 -0.29; C 3.20 1.85 0.78; C 5.36 4.09 1.52; C 5.44 10.01 -0.63; C 7.44 1.72 1.25; C 0.29 6.33 1.16; C 2.68 4.59 -0.14; C 0.29 8.71 -0.77"}}, {"copies": 14, "per_nm²": 12.7, "mean_of_all_copies_eV": {"rev-vdW-DF2": 2.08, "r²SCAN+rVV10": 2.21, "optB88-vdW": 2.01, "RPBE": 2.48}, "in_rev-vdW-DF2": {"copies_by_their_bonds": {"C to 3 Si and 1 Ti": 3, "C to 3 Si and 2 Ti": 3, "C to 1 Si and 2 Ti": 2, "C to 2 Si and 2 Ti": 2, "C to 2 Si and 1 Ti": 2, "C to 3 Si and 3 Ti": 1, "C to 3 Si": 1}, "bonds_to_the_slab_Å": {"C–Si": "1.72 to 2.17", "C–Ti": "1.94 to 2.35"}, "to_the_nearest_other_copy_Å": "2.73 to 3.14", "copies_under_a_slab_atom": 8, "mean_bader_charge_e": -2.2, "work_function_eV": 5.25, "largest_move_of_a_slab_atom_Å": 1.44, "the_last_copy_is_bonded": "C to 3 Si and 2 Ti", "the_last_copy's_wavenumbers_cm-1": "442 608 745", "structure_Å": "C 3.53 1.61 0.62; C 5.01 6.27 -1.02; C 7.24 1.31 1.18; C 8.78 3.68 0.60; C 3.20 7.97 0.71; C 5.46 9.35 -0.94; C 0.67 2.83 0.67; C 9.78 1.28 -0.36; C 8.66 8.38 0.26; C 0.50 6.21 0.56; C 0.37 9.52 0.40; C 6.06 7.11 1.39; C 5.46 4.03 1.44; C 2.80 4.29 -0.19"}}], "denser_layers": "With 15 copies PET-MAD's relaxations left no such layer: two copies came within bonding distance (30 starts); one of the slab's atoms left its site (2 starts). DFT didn't try that count. So the last row is where the search ended, and a real layer may saturate before or after it.", "unevenness": "In rev-vdW-DF2 these counts lie above patches of a thinner and a denser layer: 4 (0.27 eV a cell), 10 (0.35 eV a cell). Either the copies gather into islands, or the denser layer rebuilds the face, or the cell or the search missed a lower arrangement.", "lower_structures": ["In rev-vdW-DF2, with 12 in the cell, a start in which one of the slab's atoms left its site ended 0.86 eV a cell lower, so that layer is at best metastable.", "In rev-vdW-DF2, with 13 in the cell, a start in which one of the slab's atoms left its site ended 0.51 eV a cell lower, so that layer is at best metastable."], "doubts": ["Some of these results are doubtful; see the notes after them."], "notes_on_the_results": {"doubts": ["With 1, 4, 6, 8, 10, 11, 12, 13, 14 in the cell, atoms of the slab move by up to 1.6 Å, which the listed structures don't show. So those energies include a lifting of atoms or a rebuilding of the face, which wasn't searched for itself. They can lie several eV a cell above the lowest, so no further copy's energy is listed between such a row and the next."]}, "run_times": ["a search for a fragment's layers with the learned potential PET-MAD (88 atoms): 3,801 s on 16 vCPUs (AMD EPYC).", "anneals by molecular dynamics, and relaxations with a learned potential, and not DFT, 9 runs (73 to 86 atoms): 93 to 131 s each on one shared H100.", "relaxations with a learned potential, and not DFT, 9 runs (73 to 86 atoms): 1 to 2 s each on one shared H100.", "rev-vdW-DF2 relaxation of a slab in our DFT code, 39 runs (72 to 86 atoms): 31 to 502 s each on 16 vCPUs (AMD EPYC, Intel Xeon).", "rev-vdW-DF2 single point on a slab in our DFT code, with a search for lower electronic states, 11 runs (72 to 86 atoms): 17 to 751 s each on 16 vCPUs (AMD EPYC, Intel Xeon).", "r²SCAN+rVV10 single point on a slab in our DFT code, with a search for lower electronic states, 10 runs (72 to 86 atoms): 89 to 352 s each on 16 vCPUs (AMD EPYC, Intel Xeon).", "optB88-vdW single point on a slab in our DFT code, with a search for lower electronic states, 10 runs (72 to 86 atoms): 35 to 115 s each on 16 vCPUs (AMD EPYC, Intel Xeon).", "RPBE single point on a slab in our DFT code, with a search for lower electronic states, 10 runs (72 to 86 atoms): 22 to 51 s each on 16 vCPUs (AMD EPYC, Intel Xeon).", "rev-vdW-DF2 force constants of an adsorbate by finite differences in our DFT code, 9 runs (73 to 86 atoms): 68 to 212 s each on 16 vCPUs (AMD EPYC, Intel Xeon)."]}